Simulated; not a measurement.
{"formula": "K2GeVF6", "space_group": "P-1", "property": "band gap", "method": {"name": "HSE06, without phonons or spin–orbit coupling", "program": "dft", "known_error": "In our tests on 44 magnetic insulators of 3d metals, HSE06 missed the measured gap, mostly an edge of absorption, by 0.7 eV on average, and was usually too wide."}, "notes": ["The least direct gap is taken within one spin.", "HSE06's band edges were sought on its k-mesh, at points where the ground state's bands lie at or near their edges, and where its own levels pointed to a narrower gap. So a place that symmetry doesn't fix is usually taken from those bands, and is only rough.", "Excitations within a partly filled d shell can absorb light far below this gap.", "Coordinates of k are in the reciprocal axes of the conventional cell.", "The remaining notes are on the crystal's structure and ground state.", "r²SCAN+U can choose the wrong magnetic order, or give one to a crystal that really has none."], "caution": "The crystal's structure or ground state is in some doubt; see the notes after the results.", "structure": {"cell": {"a": 5.948, "b": 5.997, "c": 6.025, "alpha": 59.36, "beta": 60.56, "gamma": 60.37}, "sites": [["K", "2i", 0.2483, 0.2472, 0.2531], ["Ge", "1a", 0, 0, 0], ["V", "1h", 0.5, 0.5, 0.5], ["F", "2i", 0.2095, 0.3061, 0.6926], ["F", "2i", 0.2473, 0.7537, 0.7307], ["F", "2i", 0.3155, 0.782, 0.2004]], "relaxed_in": "r²SCAN+U (U = 1 eV on V)", "starting_structure": "a calculated one from the Alexandria database"}, "values": {"band_gap_eV": 3.49, "gap_type": "indirect", "valence_top_at": "zone-boundary point k = (0.5, 0, 0.5)", "conduction_bottom_at": "near k = (0.02, 0.25, 0.25)", "least_direct_gap_eV": 3.59, "least_direct_gap_at": "zone-boundary point k = (0, 0.5, 0)", "sizes_of_the_largest_moments_within_atomic_spheres_μB": {"V": 2.27}}, "ground_state": {"method": "r²SCAN+U", "program": "dft", "energy_above_hull_meV_per_atom": 187, "band_gap_eV": 2.53, "magnetic_order": "ferromagnetic", "kind_of_order_is_decided_in_this_method": false}, "notes_on_the_results": {"notes": ["Both edges belong to the majority spin.", "The remaining notes are on the crystal's structure and ground state.", "The magnetic order is undecided, since the lowest states are too close to rank with confidence.", "The gap depends on the order: in r²SCAN+U and on the same k-points, another state, with opposed spins and no net moment, has a gap that is 0.12 eV wider."]}, "run_times": {"this_property": ["HSE06 single point with band energies (10 atoms, 48 k-points, bands at 10 k-points, spin-polarised): 34 s on 16 vCPUs (Intel Xeon)."]}}